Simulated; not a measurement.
{"material": "amorphous In₅₈Ga₁₉Sn₁₆Ge₇ oxide", "family": "amorphous oxide semiconductors", "design": {"base": "In", "second": "Ge", "second_percent": 7, "third": "Ga", "third_percent": 19, "fourth": "Sn", "fourth_percent": 16}, "nominal_atomic_percent": {"Ga": 7.27, "Ge": 2.68, "In": 22.18, "O": 61.76, "Sn": 6.12}, "method": "One cell of this glass, which learned potentials quenched from the melt and DFT then relaxed. One cell's values scatter about the glass's. Springs kept the hot anions from pairing. So fast a quench leaves more disorder than a real glass has, and the composition may really crystallise or unmix. VASP then calculated the cells in r²SCAN+rVV10 at one k-point, without spin. A cell counts as relaxed if no force is over 0.15 eV/Å. A learned potential proposes how the ions follow a strain or a field, and directions in which it slides are pinned. That can leave one cell's modulus a fifth too high. The moduli are Voigt's averages, an upper bound. Neighbours are counted within 1.32 times the cation's usual distance to its three nearest anions, and their means are over the cations. The mean bond length averages each kind of bond's median. The formation energy is from the elements' crystals and molecules, whose runs had their own cutoff and k-meshes, with no correction. The electrons' responses are plain r²SCAN's. The spectrum is of independent electrons on a finer mesh, with the empty bands raised by HSE06's shift. Tauc's line is fitted where α is 30,000 to 200,000 per cm, and no gap is given where it ends well below the cells' lowest transitions. The index is at 633 nm, from ε∞ in a finite field, with that spectrum's dispersion.", "check_against_measurements": {"summary": "Against measurements on dense films and bulk glasses of oxides and oxynitrides, this method's mean error, and its root-mean-square error in a change, were: density 1% low and 5% (45 cases); Young's modulus 18% low and 21% (29 cases); index 1% high and 3% (34 cases); dielectric constant κ 3% low and 37% (76 cases); Tauc gap 13% low and 23% (31 cases, and 1 with no value). Over amorphous materials of all sorts, they were 1% high and 2% for 50 bond lengths, and 1% high and 13% for 53 coordination numbers. No formation energy or thermal conductivity was compared.", "properties": {"density": {"bar": "met", "least_change_taken_as_resolved": "12%"}, "Young's modulus": {"bar": "missed, with an error in a change of 21% (23% among films), against a bar of 11% and 64% for predicting no change", "least_change_taken_as_resolved": "26%"}, "refractive index": {"bar": "missed, with an error in a change of 4.1% among films, against a bar of 3.5% and 19% for predicting no change", "least_change_taken_as_resolved": "7%"}, "dielectric constant κ": {"bar": "missed, with an error in a change of 37% (45% among films), against a bar of 15% and 90% for predicting no change", "least_change_taken_as_resolved": "57%"}, "mean bond length": {"bar": "missed, with an error in a change of 2.7% among films, against a bar of 2% and 22% for predicting no change", "least_change_taken_as_resolved": "4%"}, "mean coordination number": {"bar": "missed, with an error in a change of 13% (15% among films), against a bar of 10% and 69% for predicting no change", "least_change_taken_as_resolved": "17%"}}}, "atoms_in_the_cell": {"Ga": 7, "Ge": 3, "In": 21, "O": 60, "Sn": 6}, "density_g_per_cm3": 6.275, "youngs_modulus_gpa": 102.582, "mean_coordination": 5.351, "mean_bond_length_angstrom": 2.084, "formation_energy_ev_per_atom": -1.813, "bulk_modulus_gpa": 95.047, "shear_modulus_gpa": 38.853, "failures": [], "structure_from_the_learned_potential": {"cubic_cell_side_angstrom": 10.846, "positions_angstrom": {"Ga": [[7.424, 4.015, 5.357], [1.966, 7.766, 4.986], [0.373, 10.336, 6.692], [0.46, 6.991, 9.207], [10.005, 0.171, 1.725], [6.243, 8.23, 0.698], [5.109, 3.99, 1.919]], "Ge": [[5.375, 6.733, 3.341], [8.65, 1.369, 9.845], [5.507, 0.326, 2.314]], "In": [[3.219, 5.242, 9.607], [5.487, 1.714, 4.903], [9.802, 7.772, 6.453], [8.062, 5.437, 1.11], [4.499, 10.799, 10.344], [6.464, 8.744, 6.202], [6.519, 1.318, 7.735], [0.401, 2.153, 4.718], [8.424, 0.511, 5.028], [10.25, 5.145, 4.201], [8.586, 9.011, 9.168], [0.964, 2.483, 9.74], [2.893, 7.8, 1.447], [2.775, 10.304, 4.683], [1.347, 4.81, 6.891], [3.228, 1.34, 7.858], [8.347, 2.616, 2.27], [0.587, 4.862, 1.193], [4.646, 4.616, 6.413], [2.429, 1.798, 1.924], [8.382, 8.083, 3.598]], "O": [[10.076, 9.422, 7.775], [6.704, 8.096, 9.815], [7.922, 7.718, 7.542], [9.663, 9.348, 2.504], [6.654, 3.272, 1.132], [9.991, 9.808, 10.711], [6.839, 1.155, 3.165], [0.533, 8.89, 5.472], [9.465, 3.923, 0.985], [1.997, 0.387, 6.478], [7.62, 2.665, 9.156], [2.224, 3.346, 8.336], [7.696, 0.077, 9.067], [4.419, 4.246, 0.203], [8.371, 9.308, 5.262], [5.127, 4.731, 8.528], [1.935, 1.141, 3.8], [3.108, 9.708, 0.543], [10.225, 0.831, 5.952], [6.05, 10.082, 1.026], [6.367, 7.825, 4.252], [2.158, 0.717, 9.574], [5.298, 7.467, 7.361], [3.812, 7.248, 10.002], [10.18, 1.541, 9.097], [10.678, 3.812, 5.832], [10.005, 6.295, 2.105], [1.308, 6.088, 4.83], [9.078, 6.654, 4.876], [6.207, 5.444, 2.457], [4.421, 1.264, 1.299], [4.232, 10.058, 8.417], [1.699, 3.186, 0.61], [2.953, 6.079, 7.583], [7.122, 5.309, 10.077], [0.024, 6.343, 7.544], [1.146, 5.501, 10.066], [2.834, 3.956, 5.571], [4.119, 6.122, 4.356], [1.541, 8.564, 8.873], [7.529, 2.217, 5.954], [8.467, 4.046, 3.835], [3.203, 8.619, 6.102], [4.632, 0.055, 3.834], [5.095, 1.743, 9.364], [6.813, 5.19, 6.647], [3.716, 3.346, 2.875], [0.866, 0.471, 1.126], [0.82, 3.851, 3.222], [9.608, 7.225, 10.03], [2.523, 8.621, 3.439], [4.757, 2.221, 6.78], [8.663, 1.127, 0.746], [5.7, 3.763, 4.662], [4.945, 7.682, 1.897], [2.361, 5.835, 2.015], [9.648, 1.266, 3.291], [1.021, 8.113, 0.618], [6.341, 10.805, 6.123], [7.82, 7.587, 1.529]], "Sn": [[9.944, 8.022, 1.011], [5.986, 3.537, 10.001], [3.484, 8.123, 8.122], [6.623, 6.368, 8.424], [2.606, 4.817, 3.758], [1.301, 9.928, 10.467]]}}, "structure_relaxed_by_dft": {"cubic_cell_side_angstrom": 10.822, "positions_angstrom": {"Ga": [[7.429, 4.021, 5.348], [1.999, 7.723, 4.982], [0.391, 10.315, 6.708], [0.447, 6.985, 9.185], [9.989, 0.165, 1.734], [6.21, 8.187, 0.694], [5.111, 3.975, 1.941]], "Ge": [[5.347, 6.722, 3.357], [8.623, 1.355, 9.822], [5.507, 0.327, 2.296]], "In": [[3.204, 5.214, 9.598], [5.445, 1.742, 4.865], [9.769, 7.775, 6.428], [8.058, 5.417, 1.107], [4.509, 10.771, 10.305], [6.41, 8.749, 6.208], [6.496, 1.327, 7.701], [0.418, 2.144, 4.733], [8.412, 0.523, 5.02], [10.226, 5.142, 4.168], [8.547, 8.99, 9.153], [0.942, 2.48, 9.727], [2.883, 7.776, 1.415], [2.757, 10.267, 4.66], [1.32, 4.803, 6.878], [3.217, 1.387, 7.831], [8.341, 2.604, 2.264], [0.602, 4.836, 1.187], [4.627, 4.621, 6.402], [2.439, 1.771, 1.908], [8.338, 8.078, 3.599]], "O": [[10.065, 9.394, 7.792], [6.674, 8.061, 9.786], [7.896, 7.713, 7.518], [9.656, 9.318, 2.523], [6.654, 3.261, 1.135], [9.954, 9.784, 10.698], [6.834, 1.157, 3.163], [0.563, 8.863, 5.482], [9.465, 3.897, 0.959], [2.012, 0.4, 6.457], [7.605, 2.66, 9.13], [2.206, 3.352, 8.322], [7.651, 0.07, 9.043], [4.421, 4.253, 0.224], [8.344, 9.3, 5.263], [5.109, 4.724, 8.517], [1.909, 1.111, 3.771], [3.095, 9.703, 0.535], [10.205, 0.833, 5.966], [6.056, 10.048, 1.018], [6.333, 7.829, 4.263], [2.136, 0.719, 9.517], [5.28, 7.419, 7.345], [3.796, 7.228, 10.005], [10.16, 1.497, 9.072], [10.629, 3.812, 5.809], [10.004, 6.269, 2.099], [1.301, 6.055, 4.822], [9.053, 6.646, 4.854], [6.196, 5.449, 2.459], [4.43, 1.269, 1.265], [4.257, 10.022, 8.388], [1.743, 3.183, 0.593], [2.93, 6.07, 7.567], [7.133, 5.285, 10.051], [10.822, 6.333, 7.521], [1.136, 5.485, 10.04], [2.809, 3.915, 5.572], [4.09, 6.108, 4.383], [1.547, 8.552, 8.842], [7.514, 2.22, 5.935], [8.448, 4.053, 3.799], [3.237, 8.605, 6.082], [4.6, 0.069, 3.801], [5.071, 1.753, 9.331], [6.825, 5.177, 6.656], [3.725, 3.295, 2.903], [0.861, 0.492, 1.096], [0.823, 3.821, 3.203], [9.565, 7.199, 10.015], [2.519, 8.58, 3.414], [4.747, 2.257, 6.752], [8.628, 1.112, 0.75], [5.692, 3.793, 4.644], [4.917, 7.678, 1.914], [2.379, 5.805, 2.014], [9.642, 1.263, 3.293], [1.01, 8.085, 0.593], [6.291, 10.798, 6.095], [7.804, 7.572, 1.53]], "Sn": [[9.913, 8.002, 1.016], [5.972, 3.53, 9.982], [3.485, 8.1, 8.109], [6.627, 6.346, 8.403], [2.6, 4.777, 3.757], [1.292, 9.916, 10.426]]}}, "run_times": ["melt and quench on the learned potential PET-MAD-S 1.6 (with VASP's single points, to correct its pressure), 6 runs (97 to 102 atoms): 2,515 to 6,662 s each on 16 vCPUs (AMD EPYC).", "r²SCAN+rVV10 relaxation in VASP, 6 runs (97 to 102 atoms): 3,336 to 11,197 s each on 16 vCPUs (AMD EPYC, Intel Xeon).", "r²SCAN response to a field in VASP, 4 runs (97 to 102 atoms): 1,193 to 3,449 s each on 16 vCPUs (AMD EPYC, Intel Xeon).", "r²SCAN+rVV10 force constants in VASP, 4 runs (97 to 102 atoms): 1,404 to 2,315 s each on 16 vCPUs (AMD EPYC, Intel Xeon).", "r²SCAN+rVV10 elastic constants in VASP, 6 runs (97 to 102 atoms): 2,464 to 5,058 s each on 16 vCPUs (AMD EPYC, Intel Xeon).", "HSE06 levels in VASP, 4 runs (97 to 102 atoms): 289 to 438 s each on 16 vCPUs (AMD EPYC, Intel Xeon).", "r²SCAN optical spectrum in VASP, 4 runs (97 to 102 atoms): 1,369 to 2,186 s each on 16 vCPUs (AMD EPYC, Intel Xeon)."]}